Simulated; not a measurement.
{"formula": "ScAl2F9", "space_group": "P-3m1", "property": "effective masses", "method": {"name": "r²SCAN without spin–orbit coupling or phonons, as the bare bands' conductivity masses, averaged over each edge's carriers at 300 K", "program": "The DFT code and BoltzTraP2 26.3.1"}, "notes": ["A carrier's mass is the harmonic mean over directions.", "The distance to the next band is the least at one k-point, among the states within 0.1 eV of the edge.", "Values are capped at 50 mₑ. A heavier mass is only rough, and the interpolation's noise can make it far too light.", "The remaining notes are on the crystal's structure and ground state.", "The gap of a halide in r²SCAN is typically 25 to 35% too narrow, by our tests."], "caution": "Some of these results are doubtful; see the notes after them.", "structure": {"cell": {"a": 5.269, "c": 6.531}, "sites": [["Sc", "1a", 0, 0, 0], ["Al", "2d", "1/3", "2/3", 0.3471], ["F", "3f", 0.5, 0, 0.5], ["F", "6i", 0.1749, 0.8251, 0.1843]], "relaxed_in": "r²SCAN", "starting_structure": "a calculated one, made by putting other elements into a structure from the Materials Project or the Crystallography Open Database and relaxing it with the learned potential PET-OMat"}, "values": {"electron_mass_mₑ": 29, "electron_masses_by_direction_mₑ": {"in the ab plane": 20, "along c": "over 50"}, "electron_density_of_states_mass_mₑ": 42, "effective_density_of_conduction_states_at_300_K_per_cm3": 6.9e+21, "conduction_bottom_at": "L", "distance_to_the_next_conduction_band_eV": 0.0, "hole_mass_mₑ": 3.4, "hole_masses_by_direction_mₑ": {"in the ab plane": 3.3, "along c": 3.7}, "hole_density_of_states_mass_mₑ": 15, "effective_density_of_valence_states_at_300_K_per_cm3": 1.5e+21, "valence_top_at": "A", "distance_to_the_next_valence_band_eV": 0.0}, "ground_state": {"method": "r²SCAN", "program": "dft", "energy_above_hull_meV_per_atom": 15, "magnetic_order": "none"}, "notes_on_the_results": {"notes": ["Electrons, whose edge lies at L: 20.2 mₑ in the ab plane and 180 along c, with a harmonic mean of 28.7. Their density-of-states mass, with all bands and valleys, is 42.5 mₑ. At the edge's own wavevector, the next band lies 0.13 eV higher. Among the states within 0.1 eV of the edge, that vertical distance falls to zero.", "Three bands meet at the valence top.", "HSE06 puts the conduction bottom at Γ, so the electrons' masses may differ from these."], "on_the_method": {"known_error": "We have no test on bands as narrow as its electrons' and holes', whose masses depend strongly on the functional, and whose real carriers often hop as small polarons."}}, "run_times": {"this_property": ["r²SCAN single point with band energies, 2 runs (12 atoms, 72 k-points): 6 s (bands at 84 k-points) and 10 s (bands at 55 k-points) on 4 vCPUs (AMD EPYC).", "r²SCAN single point with band energies, 3 runs (12 atoms, 72 k-points): from 7 s (bands at 285 k-points) to 14 s (bands at 320 k-points) on 16 vCPUs (AMD EPYC), summing to 30 s.", "BoltzTraP2, band interpolation and Boltzmann transport (12 atoms, 9 bands, 384 irreducible k-points): 13 s on 4 vCPUs (AMD EPYC).", "Together these used 9.9 vCPU-minutes."]}}